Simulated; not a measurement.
{"formula": "K2CuPu3O12", "space_group": "C2/m", "property": "effective masses", "method": {"name": "r²SCAN without spin–orbit coupling or phonons, as the bare bands' conductivity masses, averaged over each edge's carriers at 300 K", "program": "The DFT code and BoltzTraP2 26.3.1", "known_error": "We have no test on magnets or on bands as narrow as its electrons', whose masses depend strongly on the functional, and whose real carriers often hop as small polarons."}, "notes": ["A carrier's mass is the harmonic mean over directions.", "The distance to the next band is the least at one k-point, among the states within 0.1 eV of the edge.", "The moments are held in their order, which a real crystal may have lost at 300 K. Another order, even of nearly the same energy, can halve or double a heavy mass.", "Values are capped at 50 mₑ. A heavier mass is only rough, and the interpolation's noise can make it far too light.", "In reality an actinide's 5f bands are much changed by spin–orbit coupling and by correlation, which are left out, so the figures for any edge that is made of them are only a rough guide.", "The remaining notes are on the crystal's structure and ground state.", "A partly filled 5f shell has several states in r²SCAN, and a calculation can end in one that is up to 0.1 eV per atom above the lowest, with another gap and another ranking of the magnetic orders. An order of the 5f electrons can distort a crystal far more here than it really does: in our tests it strained a cubic one by 3.5%.", "r²SCAN puts the filled 5f levels of plutonium too high and the empty ones too low, so the real gap may be much wider than r²SCAN's, as it was by 1.5 to 2 eV in our tests of three dioxides.", "r²SCAN can choose the wrong magnetic order, or give one to a crystal that really has none."], "caution": "Some of these results are doubtful; see the notes after them.", "structure": {"cell": {"a": 11.286, "b": 7.779, "c": 7.68, "beta": 119.72}, "sites": [["K", "4i", 0.4149, 0, 0.7076], ["Cu", "2a", 0, 0, 0], ["Pu", "2c", 0, 0, 0.5], ["Pu", "4e", 0.25, 0.25, 0], ["O", "4i", 0.1465, 0, 0.4739], ["O", "4i", 0.3203, 0, 0.9963], ["O", "8j", 0.0934, 0.2151, 0.7284], ["O", "8j", 0.138, 0.1719, 0.1075]], "relaxed_in": "r²SCAN", "starting_structure": "a calculated one from the Alexandria database"}, "values": {"electron_mass_mₑ": 4.2, "electron_masses_by_direction_mₑ": {"along a": 2.3, "along b": 3.6, "normal to the ab plane": "over 50"}, "electron_density_of_states_mass_mₑ": 4.1, "effective_density_of_conduction_states_at_300_K_per_cm3": 2.1e+20, "distance_to_the_next_conduction_band_of_its_spin_eV": 0.08, "hole_mass_mₑ": 2.0, "hole_masses_by_direction_mₑ": {"along a": 0.93, "along b": 2.4, "normal to the ab plane": "over 50"}, "hole_density_of_states_mass_mₑ": 2.5, "effective_density_of_valence_states_at_300_K_per_cm3": 1e+20, "distance_to_the_next_valence_band_of_its_spin_eV": 0.31}, "ground_state": {"method": "r²SCAN", "program": "dft", "energy_above_hull_meV_per_atom": 76, "magnetic_order": "antiferromagnetic", "kind_of_order_is_decided_in_this_method": false}, "notes_on_the_results": {"notes": ["Electrons: 2.29 mₑ along a, 3.64 along b and 1300 normal to the ab plane, with a harmonic mean of 4.21. Their density-of-states mass, with all bands and valleys, is 4.06 mₑ. At the edge's own wavevector, the next band of its spin lies 0.18 eV higher. Among the states within 0.1 eV of the edge, that vertical distance falls to about 0.08 eV.", "Holes: 0.93 mₑ along a, 2.39 along b and 1600 normal to the ab plane, with a harmonic mean of 2.01. Their density-of-states mass, with all bands and valleys, is 2.52 mₑ. At the edge's own wavevector, the next band of its spin lies 0.46 eV lower. Among the states within 0.1 eV of the edge, that vertical distance falls to about 0.31 eV.", "HSE06 puts a band edge in another valley, so the masses may differ from these.", "The gap of these bands, 0.84 eV, is well under HSE06's, 2.29, so their edges may be other states than the real ones, or have other shapes.", "The magnetic cell is twice as large as the crystal's primitive cell. That folds the bands, so the next band can be the same one, brought from another wavevector.", "The remaining notes are on the crystal's structure and ground state.", "The crystal's relaxation began in space group R-3m with 18 atoms in the primitive cell, and didn't keep that symmetry.", "The ground state's moments on plutonium are the spins alone, without the orbital moments that spin–orbit coupling brings. The real moments on plutonium, and their order, may be quite different, or they may vanish.", "The magnetic order is undecided, since the runs disagree on how the lowest states rank.", "Against the structure on which the magnetic orders were first compared, the lowest one's relaxation strains the crystal by up to 7.5% and shifts atoms by up to 0.74 Å."]}, "run_times": {"this_property": ["r²SCAN single point with band energies, 7 runs (36 atoms, 72 k-points, spin-polarised): from 95 s (bands at 30 k-points) to 26 min (bands at 214 k-points) on 16 vCPUs, summing to 83 min.", "BoltzTraP2, band interpolation and Boltzmann transport (36 atoms, 20 bands, 350 irreducible k-points): 5 s on 4 vCPUs (AMD EPYC).", "Together these used 22 vCPU-hours."]}}